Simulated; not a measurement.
{"formula": "Rb2CaCuCl5", "space_group": "Cmc2_1", "property": "Bader charges", "method": {"name": "r²SCAN+rVV10, with Bader's analysis of the density", "program": "our DFT code", "known_error": "In our tests on over 100 crystals, our DFT code's and VASP's mean charges of an element differed by 0.01 e in the median, and by about 0.3 e at most, in perchlorates, where our DFT code's match a calculation with all the electrons."}, "notes": ["Sites are numbered by element in the order of the structure's list, and are given only where an element's atoms differ by 0.05 e or more.", "A Bader charge is not an oxidation state: in a salt it's usually smaller, and in an alloy it also counts how the atoms share the space.", "Our own script averages the atoms' charges, and gives any maximum of the density on a bond between two like atoms of a non-metal or metalloid to those atoms.", "The remaining notes are on the crystal's structure and ground state.", "r²SCAN binds monovalent Cu in halides too weakly against divalent Cu and the metal, by 0.3 to 0.5 eV for each Cu atom in our tests against measurement. So it makes the real CuCl, CuBr and CuI unstable, and halides with less Cu too stable.", "r²SCAN+rVV10 puts Cu's and Ag's filled d levels too high, so such a compound's gap is typically 1 to 2 eV too narrow, and can close."], "values": {"mean_charges_e": {"Rb": 0.86, "Ca": 1.59, "Cu": 0.61, "Cl": -0.78}, "charges_of_unlike_sites_e": {"Cl1": -0.71, "Cl2": -0.82, "Cl3": -0.8, "Cl4": -0.82, "Cl5": -0.75}, "mean_basin_volumes_Å3": {"Rb": 26.6, "Ca": 13.1, "Cu": 15.5, "Cl": 32.8}}, "structure": {"cell": {"a": 4.09, "b": 18.155, "c": 13.254}, "sites": [["Rb", "4a", 0, 0.116, 0], ["Rb", "4a", 0, 0.1275, 0.3574], ["Ca", "4a", 0, 0.192, 0.6685], ["Cu", "4a", 0, 0.4534, 0.2573], ["Cl", "4a", 0, 0.0405, 0.6737], ["Cl", "4a", 0, 0.302, 0.031], ["Cl", "4a", 0, 0.3147, 0.3097], ["Cl", "4a", 0, 0.3387, 0.6772], ["Cl", "4a", 0, 0.5018, 0.4136]], "relaxed_in": "r²SCAN+rVV10", "starting_structure": "a calculated one from the Alexandria database"}, "ground_state": {"method": "r²SCAN+rVV10", "program": "our DFT code", "energy_above_hull_meV_per_atom": 24, "magnetic_order": "none"}, "run_times": {"this_property": ["Our DFT code, r²SCAN+rVV10 single point with Bader charges (18 atoms, 80 k-points): 25 s on 16 vCPUs (Intel Xeon)."]}}